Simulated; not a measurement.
{"film": "amorphous In–Ga–Zn oxide (In:Ga:Zn = 2:1:1)", "defect": "two H in an oxygen vacancy", "method": "Plane-wave PAW DFT in VASP 6.6.1, with the potentials In_d, Ga_d_GW, Zn, O and H, at 450 eV, in a periodic amorphous cell of about 72 metal atoms, made self-consistent at the one k-point (¼, ¼, ¼). Each run begins with a rough one in PBEsol, which in a charged cell gives a BRMIX warning, as it starts from neutral atoms. Every run is a single point at a structure that r²SCAN relaxed in our DFT code, in a cell that a learned potential had quenched. A defect's structure is a minimum from a search about one site. It needn't be the lowest there, nor its charge the stable one. The cell has one defect for about 100 O, and a uniform background cancels any charge. Its O are matched to the perfect film's by the least movement, which also names any vacant site, and a distance from the defect is from the nearest of that site and its H. r²SCAN and LAK are meta-GGAs, and HSE06 is a screened hybrid. A shift is a core electron's binding energy, as XPS sees it, less its element's mean in the perfect cell. An initial-state shift has no hole, and is that of the depth of r²SCAN's 1s level, for the metals too. A shift with the hole comes from the cost in total energy of taking an electron from one atom's O 1s, In 3d, Ga 2p or Zn 2p shell and out of the cell, while the valence electrons relax, without spin, and the atoms and the other core electrons are held. That cost less the 1s level's depth is set against its mean over eight O, or two atoms of that metal, drawn at random from the perfect cell, and the difference is added to the initial-state shift. A defect's cell is aligned with the perfect one on the levels of the half of the atoms that lie furthest from the defect. The atoms described are any hydroxyl's O, the nearest metal to any H on metal and, where electrons are trapped, the nearby metal or pair of metals whose spheres gain most s electrons in r²SCAN. Beside an H, those must also match the metals that hold the electrons in our DFT code. If that leaves no O or no metal, the most changed one is added, which is that within 4 Å whose 1s level the defect moves most, up or down. In, Ga and Zn count as bonded to O within 2.65, 2.35 and 2.5 Å, and to H within 2.45, 2.2 and 2.25, and H to O within 1.3.", "film's_making": "The film is modelled by 8 cubic, periodic and stoichiometric cells of 171 atoms, with no surface and no hydrogen of their own. A learned potential cooled each from a melt, at 10 K/ps from 1,900 to 700 K, at no pressure. r²SCAN relaxed the cells to zero pressure, though a cube keeps a shear stress of about 1 GPa, and aged them: it put a vacancy (neutral, and +2) or a proton at each O, or a hydride beside each metal atom, relaxed, undid that and relaxed again, and kept any form that was over 0.04 eV lower with no O–O or metal–metal bond. A wider search can still find lower ones. A sputtered or ALD film isn't made so, and its structure may differ.", "known_errors": "An initial-state shift can have the wrong sign beside a defect: in our first 450 or so defects, r²SCAN's hole added 0.4 to 1.0 eV at a hydroxyl, and took 0.3 to 1.0 eV from a metal with trapped electrons, 0.2 ± 0.1 from a hydride's metal and 0.1 ± 0.2 from an O beside a vacancy. Beside a charged defect that was alone, with no free carriers, the shifts would be roughly 0.2 eV higher for each positive charge and lower for each negative one, which can be 100% of them, and that isn't added. The few drawn atoms leave the zero of the shifts with a hole unsure by about 0.04 eV, or 8% of a shift of 0.5 eV. In five defects' cells, a cutoff of 600 eV or four k-points moved r²SCAN's shifts by at most 0.01 eV, or 2% of their mean size. Between gases, such shifts were within about 5% of those of PySCF with all electrons, though each metal had only two or three gases. No larger cell was tried, and no second code has repeated a film.", "lab_check": "Against hydroxyls' measured O 1s shifts in eight crystalline hydroxides and oxyhydroxides, r²SCAN's were 14% (0.16 eV) off on average, mostly too small, which passes our bar of 25%. LAK's and HSE06's were 12% off. In amorphous InGaZnO₄, ZnGa₂O₄ and ZnAl₂O₄, seven separations of O 1s from a metal's line, less the same in that metal's own oxide, were 92% (0.23 eV) off in r²SCAN, which misses that bar, though the sources themselves scatter by 0.1 to 0.3 eV. The shifts of metal–metal bonds in GaSe and InSe had the right sign and were 33% too small, but are too few for a test. No shift at a vacancy or a hydride was checked.", "series": "XPS shifts: pairs of H in oxygen vacancies in amorphous In–Ga–Zn oxide (In:Ga:Zn = 2:1:1)", "cell": {"name": "cell 2, site 107", "atoms_with_no_defect": "In36 Ga18 Zn18 O99", "side_Å": 13.01, "film's_density_g/cm³": 6.1}, "charge": "0", "hydrogen_is": "two H on metals", "metals_about_the_vacant_site_in_the_perfect_film": "In3Zn", "atoms_within_4_Å_of_the_defect_or_described_below,_by_their_numbers_in_this_cell,_xyz_in_Å": "the vacant site: 0.12 0.13 0.05; H 170: 0.00 0.00 0.00; H 171: 2.60 -0.92 -1.41; In 29: 4.27 -1.04 -0.60; In 31: -0.14 -1.67 0.91; Zn 57: 1.04 -1.34 -2.48; In 6: -1.97 0.83 -0.04; In 5: 1.65 1.02 1.44; In 22: 3.10 0.29 -3.27; O 125: 4.20 1.06 -1.58; O 100: 0.59 -2.51 -1.17; O 118: -1.87 -0.52 1.74; O 168: 4.01 -3.13 -1.33; O 167: 1.72 2.22 -0.26; O 116: 2.35 -1.91 -3.91; O 106: 1.02 0.40 -3.17; O 92: 0.86 -0.66 2.56; O 148: -1.75 0.39 -2.17; O 90: 3.38 -0.63 1.29; O 98: 0.06 2.23 2.02; O 86: 4.91 -0.97 -3.33; In 32: 2.21 -3.86 -0.50; Zn 54: 4.01 -2.88 -3.40; O 82: -1.71 2.90 -0.27; O 91: -1.52 -3.15 0.52; O 155: 1.50 -2.97 1.35; Ga 53: -0.60 1.28 -3.30; Ga 40: 3.20 2.66 -1.25; In 10: 0.33 3.73 0.51; O 136: -3.57 -0.55 -0.52; O 160: 6.27 -0.64 -0.54; Ga 44: 2.46 -1.77 2.52; In 19: -3.23 -2.07 1.08; O 134: -0.31 2.99 -2.69", "atoms": [{"line": "O 1s of atom 100", "is": "the most changed O within 4 Å", "neighbours_(and_how_many_O_each_metal_has)": "Zn at 1.82 Å (3 O), In at 2.11 Å (6 O), In at 2.21 Å (5 O), In at 2.36 Å (5 O)", "from_the_defect_Å": 2.58, "in_the_perfect_film": "Zn at 1.92 Å (4 O), In at 2.12 Å (5 O), In at 2.14 Å (6 O), In at 2.56 Å (6 O)", "moved_from_there_Å": 0.2, "initial-state_shift_in_r²SCAN_eV": 0.46, "of_which_the_change_from_the_perfect_film_eV": 0.52, "shift_with_the_hole_eV": {"r²SCAN": 0.33, "LAK": 0.32, "HSE06": 0.34}}, {"line": "In 3d of atom 31", "is": "the nearest metal to an H on metal", "neighbours": "O at 2.05, 2.13, 2.19, 2.24 and 2.36 Å; H at 1.91 Å; nearest metal Ga at 3.06 Å", "from_the_defect_Å": 1.91, "in_the_perfect_film": "O at 2.05, 2.11, 2.12, 2.16, 2.17 and 2.56 Å; nearest metal In at 3.05 Å", "moved_from_there_Å": 0.19, "initial-state_shift_in_r²SCAN_eV": 0.41, "of_which_the_change_from_the_perfect_film_eV": 0.45, "shift_with_the_hole_eV": {"r²SCAN": 0.21, "LAK": 0.21, "HSE06": 0.22}}, {"line": "In 3d of atom 29", "is": "the nearest metal to an H on metal", "neighbours": "O at 2.04, 2.14, 2.23 and 2.31 Å; H at 1.86 Å; nearest metal In at 3.13 Å", "from_the_defect_Å": 1.86, "in_the_perfect_film": "O at 2.02, 2.12, 2.17, 2.17 and 2.52 Å; nearest metal In at 3.15 Å", "moved_from_there_Å": 0.16, "initial-state_shift_in_r²SCAN_eV": 0.55, "of_which_the_change_from_the_perfect_film_eV": -0.02, "shift_with_the_hole_eV": {"r²SCAN": 0.3, "LAK": 0.32, "HSE06": 0.33}}], "other_atoms_within_4_Å": {"columns": "the atom (and its neighbours), its distance from the defect in Å, its initial-state shift in r²SCAN, and the change in that from the perfect film, in eV", "rows": ["Zn 57 (3 O and 1 H, was 4 O) 1.94 0.90 1.01", "In 6 (5 O and 1 H, was 6 O) 2.14 0.54 0.39", "In 5 (5 O and 1 H, was 6 O) 2.25 0.07 0.36", "In 22 (5 O and 1 H, was 5 O) 2.28 0.25 0.37", "O 125 (In3Ga, was In2GaZn) 2.55 0.01 -0.37", "O 118 (In4) 2.61 0.16 0.30", "O 168 (In3Zn) 2.62 0.80 -0.42", "O 167 (In2Ga) 2.65 -0.05 0.13", "O 116 (InGaZn2, was InGaZn) 2.70 0.30 0.15", "O 106 (InGaZn) 2.71 0.04 0.42", "O 92 (In3Ga) 2.74 0.48 0.14", "O 148 (InGa2) 2.82 0.12 0.22", "O 90 (In3Ga) 2.83 0.78 0.28", "O 98 (In2Zn) 2.87 -0.61 0.11", "O 86 (In2Zn2, was In3Zn) 3.01 0.04 0.27", "In 32 (5 O) 3.10 0.67 0.12", "Zn 54 (4 O, was 3 O) 3.13 0.44 -0.41", "O 82 (In3Ga) 3.33 0.36 0.15", "O 91 (In3) 3.53 -0.22 0.11", "O 155 (In2GaZn) 3.59 0.59 -0.01", "Ga 53 (4 O) 3.59 -0.26 0.13", "Ga 40 (4 O) 3.63 -0.07 -0.13", "In 10 (7 O) 3.64 -0.23 0.00", "O 136 (In3Ga) 3.65 -0.13 0.09", "O 160 (In3) 3.78 -0.29 0.09", "Ga 44 (5 O) 3.89 0.30 0.09", "In 19 (5 O, was 6 O) 3.98 -0.30 0.21", "O 134 (InGa2) 4.00 0.19 0.00"]}, "initial-state_shifts_in_r²SCAN_of_the_cell's_98_O": {"mean_change_from_the_perfect_film_of_the_18_within_4_Å_eV": 0.12, "greatest_eV": {"here": 0.8, "at_the_same_sites_in_the_perfect_film": 1.22}, "number_over_+0.8_eV": {"here": 0, "at_the_same_sites_in_the_perfect_film": 1}}, "mean_seconds_for_one_hole_on_16_vCPUs,_with_the_last_two_starting_from_r²SCAN's_orbitals": {"the start in PBEsol": 276, "r²SCAN": 545, "LAK": 614, "HSE06": 2717}, "run_times": ["r²SCAN ground state, with core levels and field gradients, in VASP, 2 runs (171 to 172 atoms): 487 to 978 s each on 16 vCPUs (AMD EPYC, Intel Xeon).", "single points with a core hole in r²SCAN, then LAK, then HSE06, in VASP, 3 runs (172 atoms): 2,989 to 4,819 s each on 16 vCPUs (Intel Xeon).", "LAK ground state, with core levels and field gradients, in VASP (172 atoms): 763 s on 16 vCPUs (Intel Xeon).", "HSE06 ground state, with core levels and field gradients, in VASP (172 atoms): 4,267 s on 16 vCPUs (Intel Xeon)."]}